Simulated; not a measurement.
{"formula": "SrMgZn11", "space_group": "C2/m", "property": "plasma frequency and Fermi velocity", "method": {"name": "r²SCAN", "program": "The DFT code and BoltzTraP2 26.3.1", "known_error": "In our tests on 28 metals, its plasma frequencies missed the measured ones by 13% in the median and were mostly too high, most of all in the magnets Fe and FeSn, at 1.7 and 2.6 times the measured."}, "notes": ["BoltzTraP2 interpolated the bands from 13663 irreducible k-points. The sums over the Fermi surface are at 300 K, without spin–orbit coupling. The plasma frequency is Drude's, unscreened. All electrons are taken to have one mean free path λ, which isn't calculated. Correlations that make electrons heavier are left out."], "values": {"plasma_frequency_eV": 5.56, "rms_fermi_velocity_1e5_m_per_s": 8.78, "resistivity_times_mean_free_path_1e-16_ohm_m2": 15.1, "lowest_plasma_frequency_eV": 4.83, "highest_plasma_frequency_eV": 6.73, "resistivity_times_mean_free_path_along_best_axis_1e-16_ohm_m2": 11.4, "resistivity_times_mean_free_path_along_worst_axis_1e-16_ohm_m2": 18.2}, "structure": {"cell": {"a": 5.231, "b": 12.802, "c": 6.884, "beta": 111.62}, "sites": [["Sr", "2a", 0, 0, 0], ["Mg", "2c", 0, 0, 0.5], ["Zn", "2d", 0, 0.5, 0.5], ["Zn", "4e", 0.25, 0.25, 0], ["Zn", "8j", 0.1046, 0.3828, 0.2256], ["Zn", "8j", 0.1825, 0.1805, 0.3544]], "relaxed_in": "r²SCAN", "starting_structure": "a calculated one from the Alexandria database"}, "ground_state": {"method": "r²SCAN", "program": "dft", "energy_above_hull_meV_per_atom": 99, "magnetic_order": "none"}, "notes_on_the_results": {"notes": ["The plasma frequency is 6.73 eV at 5° from a, 4.91 along b and 4.83 at 5° from the normal to the ab plane, with a root mean square of 5.56. On their own k-mesh, these sums have 0.25 states per eV and atom at the Fermi level.", "The resistivity times λ is 11.4 × 10⁻¹⁶ Ω m² at 6° from a, 17.6 along b and 18.2 at 6° from the normal to the ab plane, with a harmonic mean of 15.1."]}, "run_times": {"this_property": ["r²SCAN single point with band energies, 18 runs (13 atoms, 240 k-points): from 13 s (bands at 114 k-points) to 60 s (bands at 2,277 k-points) on 16 vCPUs (AMD EPYC), summing to 12 min.", "BoltzTraP2, band interpolation and Boltzmann transport, 4 runs (13 atoms, 7 bands): from 10 s (114 irreducible k-points) to 34 s (2,191 irreducible k-points) on 4 vCPUs (AMD EPYC), summing to 68 s.", "BoltzTraP2, band interpolation and Boltzmann transport, 2 runs (13 atoms, 7 bands): 1.8 min (6,280 irreducible k-points) and 10 min (13,663 irreducible k-points) on 32 vCPUs (Intel Xeon).", "Together these used 9.7 vCPU-hours."]}}